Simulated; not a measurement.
{"formula": "Rb2PuCl5", "space_group": "Pnma", "property": "electric field gradients and quadrupole couplings", "method": {"name": "r²SCAN+U (U = 1 eV on Pu)", "program": "dft", "known_error": "In our tests on 74 crystals, none a known magnet or with a U, 83 quadrupole couplings lay typically 10% from the measured ones, but small ones can be far off, and in four salts with nearly degenerate d orbitals Fe's Mössbauer splittings were mostly 1.6 to 3 times too large."}, "notes": ["The gradients are for atoms at rest. Vzz is the tensor's principal value of largest size. A coupling is the size of eQVzz/h, for the isotope's tabulated quadrupole moment Q (Stone, IAEA, INDC(NDS)-0833, 2021). A site's number counts its element's sites in the structure's order.", "Spin–orbit coupling is left out, which can move the gradients at and beside Pu. In our tests it moved some heavy elements' by next to nothing, and Bi's in Bi₂Se₃ by over half.", "The gradients are those of the magnetic state, whose order, uneven filling of the orbitals or slight distortion can give a site a gradient or an asymmetry that the structure's symmetry forbids. Where it makes a site's atoms differ, the largest is given. An NQR line leaves out the hyperfine field of that order, which would split it.", "The remaining notes are on the crystal's structure and ground state.", "With spin–orbit coupling a gap in r²SCAN+U is usually too narrow, so it needn't be nearer the real one than the gap without.", "r²SCAN+U can choose the wrong magnetic order, or give one to a crystal that really has none."], "caution": "Some of these results are doubtful; see the notes after them.", "structure": {"cell": {"a": 13.127, "b": 8.994, "c": 8.182}, "sites": [["Rb", "8d", 0.1693, 0.0066, 0.0603], ["Pu", "4c", 0.0029, 0.25, 0.5653], ["Cl", "4c", 0.0102, 0.25, 0.908], ["Cl", "4c", 0.1795, 0.25, 0.3854], ["Cl", "4c", 0.3008, 0.25, 0.8473], ["Cl", "8d", 0.0714, 0.5403, 0.665]], "relaxed_in": "r²SCAN+U (U = 1 eV on Pu)", "starting_structure": "a calculated one from the Materials Project"}, "values": {"sites": {"Rb": {"Vzz_1e21_V_per_m2": -1.99, "asymmetry": 0.99, "isotope": "87Rb", "quadrupole_coupling_size_MHz": 6.43, "highest_NQR_line_MHz": 3.71}, "Pu": {"Vzz_1e21_V_per_m2": null}, "Cl1": {"Vzz_1e21_V_per_m2": 4.57, "asymmetry": 0.25, "Vzz_axis": "along c (towards a neighbouring Pu)", "isotope": "35Cl", "quadrupole_coupling_size_MHz": 9.03, "highest_NQR_line_MHz": 4.56}, "Cl2": {"Vzz_1e21_V_per_m2": 3.51, "asymmetry": 0.18, "Vzz_axis": "towards a neighbouring Pu", "isotope": "35Cl", "quadrupole_coupling_size_MHz": 6.93, "highest_NQR_line_MHz": 3.48}, "Cl3": {"Vzz_1e21_V_per_m2": 3.82, "asymmetry": 0.7, "Vzz_axis": "towards a neighbouring Pu", "isotope": "35Cl", "quadrupole_coupling_size_MHz": 7.55, "highest_NQR_line_MHz": 4.07}, "Cl4": {"Vzz_1e21_V_per_m2": -3.32, "asymmetry": 0.96, "Vzz_axis": "at 79° to its shortest bond (to Pu)", "isotope": "35Cl", "quadrupole_coupling_size_MHz": 6.55, "highest_NQR_line_MHz": 3.75}}}, "ground_state": {"method": "r²SCAN+U", "program": "dft", "energy_above_hull_meV_per_atom": 0, "magnetic_order": "ferromagnetic", "kind_of_order_is_decided_in_this_method": false}, "notes_on_the_results": {"notes": ["In 10²¹ V/m², Vzz comes out as −18.8 (asymmetry 0.00) at Pu. That isn't given as a value, since the f shell may be partly filled, and this calculation can't be relied on for which of its orbitals are filled.", "By Löwdin's projections, Cl1's p orbital along the axis of Vzz holds 1.82 electrons, and the two across it 1.90 each on average; Cl2's p orbital along the axis of Vzz holds 1.81 electrons, and the two across it 1.89 each on average; Cl3's p orbital along the axis of Vzz holds 1.81 electrons, and the two across it 1.89 each on average. These counts move charge from anions to cations, so they compare only between sites with like neighbours, and to about 0.03 electron. In our tests an imbalance of under 0.2 electron followed the gradient poorly.", "Where the asymmetry is near 1, Vzz's sign and axis say little.", "The remaining notes are on the crystal's structure and ground state.", "The ground state's moments on plutonium are the spins alone, without the orbital moments that spin–orbit coupling brings. The real moments on plutonium, and their order, may be quite different, or they may vanish.", "The magnetic order is undecided, since the lowest states are too close to rank with confidence.", "The electrons with a U may settle in several states, and this is the lowest that a search found in this cell.", "The ground state's band edges weren't searched for again with spin–orbit coupling, so its gap with that may be too wide."]}, "run_times": {"this_property": ["r²SCAN+U single point with electric field gradients (32 atoms, 54 k-points, spin-polarised): 1.9 min on 16 vCPUs (AMD EPYC).", "r²SCAN+U single point (32 atoms, 54 k-points, spin-polarised): 2.1 min on 16 vCPUs (AMD EPYC).", "Together these used 64 vCPU-minutes."]}}